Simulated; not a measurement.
{"formula": "Ba2SmInSe5", "space_group": "Cmc2_1", "property": "relaxed structure and ground state", "method": {"name": "PBE", "program": "VASP 6.6.1", "in_general": "The crystal is relaxed with density functional theory in VASP, a plane-wave PAW code, using PBE, a GGA functional, with spin. DFT starts from a learned potential's guess (PET-MAD or PET-OMat) where that lies near the starting structure, and from the starting structure too where the guess goes far. A few collinear magnetic orders are tried wherever a moment survives, and the relaxation keeps the starting symmetry unless such an order lowers it. All this is at 0 K, for perfectly ordered crystals, without zero-point energy, spin–orbit coupling, a Hubbard U or long-range dispersion forces. VASP gives the energies, forces and stresses, and our own optimiser moves the atoms and the cell, with the stress corrected for the finite cutoff.", "caveats": ["Sm's empty 4f level may really lie below the conduction band, and narrow the gap.", "Holding 4f in the core can leave false steps in formation energy against La and Lu, which keep it in the valence. We haven't measured them in PBE. A frozen 4f shell overstates the lanthanides' contraction. In our r²SCAN tests against measured cells, insulators' volumes were typically 2% too large with Pr or Nd and 1 to 2% too small with Dy to Tm, against 0.5% too large with Y, La or Lu.", "Our PAW files hold the 4f electrons of Sm in the core, as those of a trivalent ion, so its 4f moments and levels are left out unless a method treats that shell by name."]}, "notes": ["Sm is calculated as trivalent, with its 4f electrons held in the core, so their moment and levels are left out.", "Holding 4f in the core can leave false steps in formation energy against La and Lu, which keep it in the valence. We haven't measured them in PBE. A frozen 4f shell overstates the lanthanides' contraction. In our r²SCAN tests against measured cells, insulators' volumes were typically 2% too large with Pr or Nd and 1 to 2% too small with Dy to Tm, against 0.5% too large with Y, La or Lu. Sm's empty 4f level may really lie below the conduction band, and narrow the gap."], "values": {"volume_Å3_per_atom": 31.24, "density_g_per_cm3": 5.52, "formation_energy_eV_per_atom": -1.645, "band_gap_eV": 1.11, "least_direct_gap_eV": 1.11, "magnetic_order_without_4f_moments": "none"}, "structure": {"cell": {"a": 4.334, "b": 19.266, "c": 13.469}, "sites": [["Ba", "4a", 0, 0.1173, 0], ["Ba", "4a", 0, 0.1301, 0.3656], ["Sm", "4a", 0, 0.2108, 0.6621], ["In", "4a", 0, 0.4459, 0.2438], ["Se", "4a", 0, 0.0491, 0.6301], ["Se", "4a", 0, 0.2908, 0.0189], ["Se", "4a", 0, 0.3136, 0.3135], ["Se", "4a", 0, 0.3566, 0.6799], ["Se", "4a", 0, 0.4959, 0.9142]], "relaxed_in": "PBE", "starting_structure": "a measured one from the Crystallography Open Database", "before_relaxation": {"space_group": "Cmc2_1", "cell": {"a": 4.287, "b": 18.805, "c": 13.25}, "sites": [["Ba", "4a", 0, 0.1162, 0], ["Ba", "4a", 0, 0.1312, 0.3675], ["Sm", "4a", 0, 0.2108, 0.6642], ["In", "4a", 0, 0.4486, 0.2447], ["Se", "4a", 0, 0.0481, 0.6324], ["Se", "4a", 0, 0.291, 0.0208], ["Se", "4a", 0, 0.3143, 0.3153], ["Se", "4a", 0, 0.3588, 0.6814], ["Se", "4a", 0, 0.4948, 0.9163]]}}, "measured": ["Measured at 153 K: a = 4.287 Å, b = 18.805 Å and c = 13.250 Å (Yin et al., Inorganic Chemistry, 2012; COD 4329520). The relaxed volume is 5.3% larger. In the measured cell, the relaxed fractional coordinates put every atom within 0.06 Å of its measured place."], "notes_on_the_results": {"notes": ["Relaxed Ba₂SmInSe₅: space group Cmc2_1, 18 atoms in the primitive cell, 31.24 Å³ per atom, 5.52 g/cm³", "Neighbours: Ba1 and Ba2 have 8 Se at 3.29 to 3.89 Å. Sm has 6 Se at 2.82 to 3.15 Å [SmSe₆ octahedron, uneven bonds, angles 84 to 97°]. In has 4 Se (1 at 2.55, 2 at 2.65 and 1 at 2.72 Å) [InSe₄, with angles of 96, 104, 109 and 120°]. Se1 has 2 In at 2.65 Å (109° apart), 1 Sm at 3.15 Å and 2 Ba at 3.65 and 3.89 Å. Se2 has 2 Sm at 2.90 Å (97° apart) and 3 Ba (1 at 3.35 and 2 at 3.36 Å). Se3 has 1 In at 2.72 Å, 2 Sm at 3.01 Å and 3 Ba (2 at 3.57 and 1 at 3.60 Å). Se4 has 1 Sm at 2.82 Å and 4 Ba (2 at 3.29 and 2 at 3.32 Å). Se5 has 1 In at 2.55 Å and 4 Ba (2 at 3.32 and 2 at 3.39 Å). The shortest Sm–In distance is 3.88 Å.", "Formation energy: −1.645 eV per atom, from bcc Ba (space group Im-3m), rhombohedral Sm (space group R-3m), tetragonal In (space group I4/mmm) and trigonal Se (space group P3_121).", "Magnetism: no moments survive from a start with parallel spins. Sm's 4f moment is left out, since its 4f electrons are held in the core.", "Band gap (PBE): 1.11 eV, direct, at Γ."]}, "run_times": {"this_calculation": ["The learned potential PET-OMat, first guess at the structure, which DFT may not use (18 atoms): 9 s on 4 vCPUs (AMD EPYC).", "VASP, PBE single point, 2 runs (18 atoms): 1.7 min (10 k-points, spin-polarised, light settings) and 1.8 min (40 k-points) on 32 vCPUs (AMD EPYC).", "The learned potential PET-OMat, finite-difference Hessian to precondition DFT's relaxation (18 atoms): 13 s on 4 vCPUs (AMD EPYC).", "VASP, PBE relaxation (18 atoms, 10 k-points, 3 steps): 2.4 min on 32 vCPUs (AMD EPYC).", "VASP, PBE single point with band energies (18 atoms, 20 k-points, bands at 59 k-points): 5.6 min on 32 vCPUs (AMD EPYC).", "Together these used 6.1 vCPU-hours."]}}